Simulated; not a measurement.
{"formula": "BP", "crystal": "BP", "space_group": "F-43m", "property": "how much a point defect lowers the lattice thermal conductivity", "of": {"defect": "Co between the atoms", "charge": 1, "unpaired_electrons": 2, "masses_amu": {"Co": 58.9}, "1e20_per_cm3_as_percent_of_the_atoms": 0.12}, "series": ["Defects between the atoms in BP, at a charge of +1, as scatterers of heat", "Co between the atoms in BP, at each charge, as a scatterer of heat", "Co between the atoms in different crystals, at a charge of +1, as a scatterer of heat"], "method": {"programs": "VASP 6.6.1 for the forces, phono3py 4.13 for three-phonon scattering and the Boltzmann equation, FourPhonon 1.3 for four-phonon scattering, and our own scripts for the sum over the three lowest branches, isotope scattering (by Tamura's formula), relaxations, force constants and T-matrix", "steps": ["The defect's spin and starting structure were taken from a separate search of ours in VASP, among several structures. By that search's energies in r²SCAN, set against HSE06's band edges, this is its stable charge for Fermi levels from 0 to 0.97 eV above the valence-band top, in a gap of 1.96 eV.", "It was relaxed in r²SCAN in supercells of 64 and 216 sites, and from r²SCAN's structure in HSE06 and in PBEsol in 64, each at that method's own lattice constants, in a uniform background charge, with its spin held. Since one k-point can distort a defect in the small supercell, r²SCAN relaxed it there with 4 symmetric ones, and the force that one alone then leaves was taken out of the other two methods' relaxations. Its distances and stretching constants are given for the large supercell in r²SCAN, and for the small one in the other two. ", "In each of those, force constants were calculated for the guest and its first neighbours, and for any far-moved or spin-bearing atoms and their neighbours, by moves of ±0.02 Å, with symmetry used for equivalent atoms. HSE06 and PBEsol take the change from the small supercell to the large one from r²SCAN. Further out, to about 9 Å, the change in the force constants comes from the defect's strain and the pure crystal's third-order constants.", "Each phonon's rate of scattering is the T-matrix's, which holds to all orders for one defect in an endless crystal (after Mingo and others, 2010). It's averaged over the defect's orientations, multiplied by the concentration, and added to the phonon's other rates. A rate that is given for a frequency is a weighted mean over the phonons within about 12% of it, each scaled to it as the fourth power (or within about 20% and as the square, for the pure crystal's). So near a sharp resonance it can be far from the rate at that very frequency. Mass and bonds interfere, so their separate parts don't add up to the whole. A resonance here is a frequency at which one scattering channel's phase shift rises through an odd multiple of π/2, where that channel scatters as strongly as it can. It may be sharp or very broad, and is counted only if the shift goes on by at least 0.1π before it falls back. The shifts are found with the crystal's spectrum smoothed over about 0.2% of its highest frequency, so a resonance that needs a sharper feature of that spectrum, such as a flat band's edge, isn't counted. In 200 tests on coarser grids of frequencies and wavevectors, 96% gave the same result within 3%. In the others the lowest resonance moved by up to 60%, or was found on only one grid.", "The pure crystal was relaxed in each method, at 0 K and with no thermal expansion. HSE06's was relaxed in r²SCAN with the hybrid's change in the forces and stress added, as found in a supercell of 64 atoms.", "Its harmonic force constants come from moving each atom by ±0.02 Å, in r²SCAN in a supercell of 216 atoms. HSE06's and PBEsol's are those, plus the method's own difference from r²SCAN in 64 atoms. Each supercell has one k-point, away from Γ, and a cutoff of 420 eV. The dipoles' long-range part has VASP's Born charges in PBEsol, and the electronic permittivity in r²SCAN from our DFT code.", "Its third- and fourth-order constants were fitted to the forces in small, randomly shaken supercells, in r²SCAN and in PBEsol. HSE06 has no fit of its own. It takes r²SCAN's, with the third order multiplied by 1.04, the ratio of the two methods' cubic forces in one shaken supercell.", "The conductivity is the lattice's alone, with three-phonon, four-phonon and natural isotope scattering, and is a mean over directions unless one is named. Relaxation times were summed over a mesh of 29,791 wavevectors, except in the three lowest branches, which our own script summed over 6,000 distinct ones that crowd towards Γ. There the three- and four-phonon rates are interpolated, with the three-phonon ones near Γ calculated on meshes two and four times as fine. For longer waves than were calculated, both are taken to fall as the square of the frequency. What the full solution of the Boltzmann equation adds to the relaxation times' result was taken from a mesh of 9,261 wavevectors, and the tunnelling between branches was added."], "known_error": "This method missed our pass mark against measurements at 300 K. For 11 impurities that give few free carriers, r²SCAN's added thermal resistivity is typically off by a factor of 1.6, either way, where the mark was 1.5. The worst three are off by 2.5 to 3, and the conductivity itself typically by 22%. Of 21 pairs of their samples that differ clearly, 15 are in the right order. A twelfth impurity gave no result. No interstitial is in that check. It's much worse for dopants that give free carriers. For five in Si, 3C-SiC and GaN, the measured added resistivity is typically four times r²SCAN's, and can be far more, probably because the carriers' own scattering is left out. So these values aren't those of a crystal with that many free carriers. The change in the force constants is cut off beyond the nearest atoms, in every method alike. Against r²SCAN's own forces for a frozen sound wave, on ten dopants, that put the bonds' part of the scattering off by about 10% in the middle of the acoustic band, and by a typical factor of 1.5 (2.7 at worst) at the lowest frequencies tested, either way. Against published calculations of 12 defects, r²SCAN's added resistivity is within 40% for nine. For three shallow dopants it's about two to four times smaller than theirs, which we haven't explained."}, "results": {"r²SCAN": {"mean_conductivity_at_300_K_without_free_carriers_W_per_m_K": {"pure": 452, "1e17 per cm³": 448, "1e18 per cm³": 425, "1e19 per cm³": 327, "1e20 per cm³": 168, "1e21 per cm³": 60.6}, "defects_per_cm3_that_lower_it_by": {"a tenth": 1.9e+18, "half": 4.3e+19}, "with_1e20_defects_per_cm3": {"fall_at_300_K_percent": 63, "added_thermal_resistivity_at_300_K_m_K_per_kW": 3.7, "conductivity_at_300_K_with_part_of_the_scattering_W_per_m_K": {"the change of the bonds alone, as if the guest had no mass": 313}, "other_conductivities_W_per_m_K": {"at 200 K": {"pure": 903, "with_defects": 269}, "at 400 K": {"pure": 297, "with_defects": 127}, "at 600 K": {"pure": 177, "with_defects": 89.8}, "with boundaries that limit free paths to 20 nm, at 300 K": {"pure": 34.1, "with_defects": 27.5}, "with boundaries that limit free paths to 100 nm, at 300 K": {"pure": 105, "with_defects": 61.1}, "with boundaries that limit free paths to 1000 nm, at 300 K": {"pure": 272, "with_defects": 103}}, "below_which_half_of_the_heat_is_carried_by_relaxation_times_at_300_K": {"frequency_THz": {"pure": 5.7}, "free_path_nm": {"pure": 540}}, "mean_scattering_rates_of_phonons_at_300_K_per_ns": {"1.5 THz": {"by_the_defects": 0.15, "by_their_bonds_alone": 0.008, "in_the_pure_crystal": 2.3}, "2 THz": {"by_the_defects": 0.52, "by_their_bonds_alone": 0.026, "in_the_pure_crystal": 4.8}, "3 THz": {"by_the_defects": 3.9, "by_their_bonds_alone": 0.15, "in_the_pure_crystal": 7.2}, "4 THz": {"by_the_defects": 25, "by_their_bonds_alone": 0.56, "in_the_pure_crystal": 6.8}, "6 THz": {"by_the_defects": 210, "by_their_bonds_alone": 6.8, "in_the_pure_crystal": 15}, "8 THz": {"by_the_defects": 70, "by_their_bonds_alone": 49, "in_the_pure_crystal": 36}}}, "lowest_resonance": {"frequency_THz": 5.5}, "the_guest's_neighbours": [{"to": "4 B", "distance_Å": 2.05, "stretching_constant_eV_per_Å2": 5.7}, {"to": "6 P", "distance_Å": 2.35, "stretching_constant_eV_per_Å2": 4.6}], "principal_stiffnesses_against_moving_that_atom_alone_eV_per_Å2": {"Co": [12.5, 12.5, 12.5]}}, "HSE06": {"mean_conductivity_at_300_K_without_free_carriers_W_per_m_K": {"pure": 513, "1e17 per cm³": 509, "1e18 per cm³": 482, "1e19 per cm³": 363, "1e20 per cm³": 179, "1e21 per cm³": 64.6}, "defects_per_cm3_that_lower_it_by": {"a tenth": 1.8e+18, "half": 3.7e+19}, "with_1e20_defects_per_cm3": {"fall_at_300_K_percent": 65, "added_thermal_resistivity_at_300_K_m_K_per_kW": 3.6, "conductivity_at_300_K_with_part_of_the_scattering_W_per_m_K": {"the change of the bonds alone, as if the guest had no mass": 339}, "other_conductivities_W_per_m_K": {"at 200 K": {"pure": 1010, "with_defects": 287}, "at 400 K": {"pure": 339, "with_defects": 136}, "at 600 K": {"pure": 202, "with_defects": 96.9}, "with boundaries that limit free paths to 20 nm, at 300 K": {"pure": 35.3, "with_defects": 28.0}, "with boundaries that limit free paths to 100 nm, at 300 K": {"pure": 112, "with_defects": 62.1}, "with boundaries that limit free paths to 1000 nm, at 300 K": {"pure": 305, "with_defects": 106}}, "below_which_half_of_the_heat_is_carried_by_relaxation_times_at_300_K": {"frequency_THz": {"pure": 5.9}, "free_path_nm": {"pure": 550}}, "mean_scattering_rates_of_phonons_at_300_K_per_ns": {"1.5 THz": {"by_the_defects": 0.15, "by_their_bonds_alone": 0.012, "in_the_pure_crystal": 2.2}, "2 THz": {"by_the_defects": 0.51, "by_their_bonds_alone": 0.038, "in_the_pure_crystal": 4.2}, "3 THz": {"by_the_defects": 3.6, "by_their_bonds_alone": 0.2, "in_the_pure_crystal": 6.2}, "4 THz": {"by_the_defects": 21, "by_their_bonds_alone": 0.72, "in_the_pure_crystal": 6.6}, "6 THz": {"by_the_defects": 240, "by_their_bonds_alone": 6.9, "in_the_pure_crystal": 12}, "8 THz": {"by_the_defects": 75, "by_their_bonds_alone": 45, "in_the_pure_crystal": 32}}}, "lowest_resonance": {"frequency_THz": 5.8}, "the_guest's_neighbours": [{"to": "4 B", "distance_Å": 2.04, "stretching_constant_eV_per_Å2": 5.7}, {"to": "6 P", "distance_Å": 2.34, "stretching_constant_eV_per_Å2": 5.4}], "principal_stiffnesses_against_moving_that_atom_alone_eV_per_Å2": {"Co": [13.8, 13.8, 13.8]}}, "PBEsol": {"mean_conductivity_at_300_K_without_free_carriers_W_per_m_K": {"pure": 475, "1e17 per cm³": 471, "1e18 per cm³": 444, "1e19 per cm³": 335, "1e20 per cm³": 170, "1e21 per cm³": 62.6}, "defects_per_cm3_that_lower_it_by": {"a tenth": 1.7e+18, "half": 3.9e+19}, "with_1e20_defects_per_cm3": {"fall_at_300_K_percent": 64, "added_thermal_resistivity_at_300_K_m_K_per_kW": 3.8, "conductivity_at_300_K_with_part_of_the_scattering_W_per_m_K": {"the change of the bonds alone, as if the guest had no mass": 319}, "other_conductivities_W_per_m_K": {"at 200 K": {"pure": 938, "with_defects": 275}, "at 400 K": {"pure": 314, "with_defects": 128}, "at 600 K": {"pure": 187, "with_defects": 90.1}, "with boundaries that limit free paths to 20 nm, at 300 K": {"pure": 33.5, "with_defects": 26.9}, "with boundaries that limit free paths to 100 nm, at 300 K": {"pure": 104, "with_defects": 59.8}, "with boundaries that limit free paths to 1000 nm, at 300 K": {"pure": 280, "with_defects": 102}}, "below_which_half_of_the_heat_is_carried_by_relaxation_times_at_300_K": {"frequency_THz": {"pure": 5.5}, "free_path_nm": {"pure": 600}}, "mean_scattering_rates_of_phonons_at_300_K_per_ns": {"1.5 THz": {"by_the_defects": 0.16, "by_their_bonds_alone": 0.0028, "in_the_pure_crystal": 2.5}, "2 THz": {"by_the_defects": 0.57, "by_their_bonds_alone": 0.01, "in_the_pure_crystal": 4.5}, "3 THz": {"by_the_defects": 4.5, "by_their_bonds_alone": 0.076, "in_the_pure_crystal": 5.9}, "4 THz": {"by_the_defects": 34, "by_their_bonds_alone": 0.42, "in_the_pure_crystal": 6.4}, "6 THz": {"by_the_defects": 140, "by_their_bonds_alone": 15, "in_the_pure_crystal": 13}, "8 THz": {"by_the_defects": 84, "by_their_bonds_alone": 74, "in_the_pure_crystal": 41}}}, "lowest_resonance": {"frequency_THz": 5.3}, "the_guest's_neighbours": [{"to": "4 B", "distance_Å": 2.04, "stretching_constant_eV_per_Å2": 5.9}, {"to": "6 P", "distance_Å": 2.33, "stretching_constant_eV_per_Å2": 4.2}], "principal_stiffnesses_against_moving_that_atom_alone_eV_per_Å2": {"Co": [11.5, 11.5, 11.5]}}}, "agreement": "At 300 K, 1e20 of these defects per cm³ lower the mean conductivity by 63% in r²SCAN, 65% in HSE06 and 64% in PBEsol. So the methods agree closely on the added resistivity, whose largest value is 1.04 times the smallest. The lowest resonance is at 5.5 THz in r²SCAN, 5.8 THz in HSE06 and 5.3 THz in PBEsol.", "structure": {"host": {"cell_in_Å": {"r²SCAN": {"a": 4.532}, "HSE06": {"a": 4.516}, "PBEsol": {"a": 4.521}}, "sites_in_r²SCAN": [["B", "4a", 0.0, 0.0, 0.0], ["P", "4c", 0.25, 0.25, 0.25]], "starting_structure": "a measured one from the Crystallography Open Database"}, "the_guest's_place_in_r²SCAN_as_fractions_of_the_cell": [0.25, 0.25, 0.75], "nearby_atoms_in_r²SCAN_in_Å_from_the_guest_with_x_along_a_and_y_in_the_plane_of_a_and_b": [["Co", 0.0, 0.0, 0.0], ["B", -1.18, -1.18, 1.18], ["B", 1.18, 1.18, 1.18], ["B", -1.18, 1.18, -1.18], ["B", 1.18, -1.18, -1.18], ["P", 0.0, 0.0, 2.34], ["P", -2.34, 0.0, 0.0], ["P", 0.0, -2.34, 0.0], ["P", 0.0, 2.35, 0.0], ["P", 2.35, 0.0, 0.0], ["P", 0.0, 0.0, -2.35]]}, "notes": {"on all the methods": ["These values are for this defect alone, spread at random, with no clusters or precipitates. The higher concentrations may be far more than the crystal can dissolve.", "A charged defect comes with free carriers or with other defects that balance its charge, and their own scattering is left out, as is any heat that carriers conduct. For a shallow dopant, the free carriers can scatter more than the dopant does.", "Scattering by the defect's spin, or by its hopping between equivalent distortions, is left out.", "Spin–orbit coupling is left out.", "In r²SCAN, the added resistivity at 1e20 per cm³ changes by 0.23% without the finest mesh of wavevectors, by relaxation times.", "In the small supercell, one k-point leaves a force of up to 0.11 eV/Å in r²SCAN on the structure that was relaxed with several. So the defect feels its periodic images strongly there, and the other methods' differences from r²SCAN are less sure.", "The pure crystal's own force constants and scattering rates were calculated once beforehand, in 77 core-hours, which the runs below leave out.", "VASP prints its BRMIX warning once in a charged cell's first, rough run, since that starts from neutral atoms' density. That one is harmless."]}, "run_times": ["r²SCAN relaxation in VASP, 2 runs (65 to 217 atoms): 378 to 1,340 s each on 32 vCPUs (AMD EPYC).", "r²SCAN relaxation in VASP (65 atoms): 115 s on 16 vCPUs (AMD EPYC).", "r²SCAN force constants in VASP (65 atoms): 938 s on 16 vCPUs (Intel Xeon).", "the change in the force constants, and the supercell's stability, 4 runs: 1 to 3 s each on 4 vCPUs (AMD EPYC, Intel Xeon).", "r²SCAN force constants in VASP, 3 runs (217 atoms): 1,309 to 2,490 s each on 32 vCPUs (AMD EPYC, Intel Xeon).", "the T-matrix, and the Boltzmann equation in phono3py, 3 runs: 254 to 281 s each on 16 vCPUs (Intel Xeon).", "the scattering's phase shifts, for any resonances, 3 runs: 66 to 78 s each on 16 vCPUs (AMD EPYC).", "HSE06 relaxation in VASP (65 atoms): 493 s on 16 vCPUs (Intel Xeon).", "HSE06 single point, with the orbitals' phases, in VASP (65 atoms): 189 s on 16 vCPUs (Intel Xeon).", "HSE06 force constants in VASP (65 atoms): 2,864 s on 16 vCPUs (Intel Xeon).", "PBEsol relaxation in VASP (65 atoms): 136 s on 16 vCPUs (AMD EPYC).", "PBEsol force constants in VASP (65 atoms): 312 s on 16 vCPUs (Intel Xeon)."]}